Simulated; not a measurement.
{"formula": "PbTh(AsO4)2", "space_group": "C2/m", "property": "Bader charges", "method": {"name": "r²SCAN, with Bader's analysis of the density", "program": "our DFT code", "known_error": "In our tests on over 100 crystals, our DFT code's and VASP's mean charges of an element differed by 0.01 e in the median, and by about 0.3 e at most, in perchlorates, where our DFT code's match a calculation with all the electrons."}, "notes": ["Sites are numbered by element in the order of the structure's list, and are given only where an element's atoms differ by 0.05 e or more.", "A Bader charge is not an oxidation state: in a salt it's usually smaller, and in an alloy it also counts how the atoms share the space.", "Our own script averages the atoms' charges, and gives any maximum of the density on a bond between two like atoms of a non-metal or metalloid to those atoms.", "The values leave out spin–orbit coupling.", "The remaining notes are on the crystal's structure and ground state.", "The gap in r²SCAN is typically 20 to 30% too narrow, by our tests.", "With spin–orbit coupling a gap in r²SCAN is usually too narrow, so it needn't be nearer the real one than the gap without."], "values": {"mean_charges_e": {"Pb": 1.56, "Th": 2.9, "As": 2.83, "O": -1.26}, "charges_of_unlike_sites_e": {"O1": -1.28, "O2": -1.21, "O3": -1.28}, "mean_basin_volumes_Å3": {"Pb": 22.6, "Th": 18.6, "As": 8.1, "O": 17.1}}, "structure": {"cell": {"a": 8.473, "b": 5.764, "c": 8.072, "beta": 89.03}, "sites": [["Pb", "2a", 0, 0, 0], ["Th", "2c", 0, 0, 0.5], ["As", "4i", 0.3749, 0, 0.2531], ["O", "4i", 0.2602, 0, 0.4279], ["O", "4i", 0.2888, 0, 0.0712], ["O", "8j", 0.0134, 0.2556, 0.7263]], "relaxed_in": "r²SCAN", "starting_structure": "a calculated one from the Alexandria database"}, "ground_state": {"method": "r²SCAN", "program": "our DFT code", "energy_above_hull_meV_per_atom": 35, "magnetic_order": "none"}, "run_times": {"this_property": ["Our DFT code, r²SCAN single point with Bader charges (12 atoms, 240 k-points): 25 s on 4 vCPUs (Intel Xeon)."]}}